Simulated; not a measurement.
{"formula": "K2Mg2SbAs", "space_group": "P4mm", "property": "refractive index and optical absorption", "method": {"name": "r²SCAN+rVV10 by independent particles, moved to HSE06's gap, without excitons, local fields, phonons or spin–orbit coupling", "program": "dft", "known_error": "In our tests on 54 crystals with direct gaps over 1.2 eV, it missed the refractive index measured below the gap by 3% on average, while Abbe numbers were about a quarter too high, and absorption near the edge was often only half the measured."}, "notes": ["If p, d or f levels of Sb form a band edge, spin–orbit coupling mixes them, which can shrink the spread between polarisations.", "The onsets share the error of HSE06's gap. In our tests on 150 semiconductors to which it gave 1 to 4 eV, HSE06 missed the measured gap by 0.3 eV on average, and was up to about 1 eV too narrow in ionic ones.", "The remaining notes are on the crystal's structure and ground state.", "The gap in r²SCAN+rVV10 is typically 20 to 30% too narrow, by our tests.", "With spin–orbit coupling a gap in r²SCAN+rVV10 is usually too narrow, so it needn't be nearer the real one than the gap without."], "caution": "Some of these results are doubtful; see the notes after them.", "structure": {"cell": {"a": 4.663, "c": 7.961}, "sites": [["K", "1a", 0, 0, 0], ["K", "1b", 0.5, 0.5, 0.2871], ["Mg", "2c", 0.5, 0, 0.6594], ["Sb", "1a", 0, 0, 0.4486], ["As", "1b", 0.5, 0.5, 0.8415]], "relaxed_in": "r²SCAN+rVV10", "starting_structure": "a calculated one from the Open Quantum Materials Database"}, "values": {"refractive_index_at_long_wavelengths": 2.62, "electronic_permittivity": 6.86, "refractive_index_at_589_nm": 3.01, "refractive_index_at_589_nm_by_polarisation": {"across c": 3.03, "along c": 2.98}, "birefringence_at_long_wavelengths": 0.053, "birefringence_at_589_nm": 0.048, "abbe_number": null, "onset_of_direct_absorption_at_1_per_μm_eV": 1.88, "onset_above_band_gap_eV": 0.11, "onset_of_direct_absorption_at_10_per_μm_eV": 2.98, "direct_absorption_at_589_nm_per_μm": 1.8, "efficiency_of_an_ideal_solar_cell_0.5_μm_thick_by_direct_absorption_percent": 22.6}, "ground_state": {"method": "r²SCAN+rVV10", "program": "dft", "energy_above_hull_meV_per_atom": 15, "magnetic_order": "none"}, "notes_on_the_results": {"notes": ["Every transition is moved up by 0.17 eV, which makes the least direct gap 1.79 eV, as in HSE06. The band gap in HSE06 is 1.77 eV, and without phonons nothing is absorbed between the two.", "The transition across r²SCAN+rVV10's least direct gap, at Γ, is allowed: its Kane energy 2|p|²/m is 3.65 eV, as a mean over polarisations (5.5 across c and 0.00 along c). That is summed over the 2 transitions within about 0.03 eV of the lowest.", "Some polarisation reaches 1 per μm at 1.84 eV, and at 2.31 eV all of them do, a spread of 0.48 eV. By axis, it is first reached at 1.84 eV across c and 2.31 eV along c.", "Up to 9 eV, the mean ε₂, smoothed by 0.1 eV, has a peak of 18 at 3.9 eV.", "Light of 589 nm lies above the direct gap, so the index there is the real part of a complex one, which we haven't tested and which can change fast with the wavelength. The mean index rises by 0.2879 from 656 to 486 nm, for an Abbe number of 7.0, which doesn't count, since the crystal absorbs at or near those wavelengths.", "Sunlight (AM1.5G) offers 20.4 mA/cm² above the band gap of 1.77 eV, of which a film 500 nm thick on a mirror, with no reflection at its front, absorbs 16.7. With only the radiative loss of a perfect absorber with that gap, a film's efficiency would be 22.6%.", "Spin–orbit coupling, which is left out, narrows the least direct gap by 0.16 eV, and may move the onsets by as much. The absorption at 589 nm could then be much stronger."]}, "run_times": {"this_property": ["HSE06 single point with band energies (6 atoms, 75 k-points, bands at 4 k-points): 15 s on 16 vCPUs (Intel Xeon).", "r²SCAN+rVV10 single point with independent-particle optics (6 atoms, 100 k-points, 50-point k-mesh for the optics, 66 bands, k·p interpolation between the k-points): 26 s on 4 vCPUs (AMD EPYC).", "r²SCAN+rVV10 single point with independent-particle optics (6 atoms, 100 k-points, 1 k-point for the optics, 12 empty bands): 12 s on 4 vCPUs (AMD EPYC).", "Together these used 6.5 vCPU-minutes."]}}